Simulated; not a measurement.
{"formula": "C13H16Cl2N4O4S", "space_group": "P-1", "property": "relaxed structure and formation energy", "method": {"name": "r²SCAN+rVV10", "program": "dft", "known_error": "On molecular and organic crystals with hydrogen in our tests, none with a Hubbard U, it put 14 formation energies 0.1 eV per atom below their measured enthalpies, and made volumes 5% too small, on average. Its competing phases and elements may have used any of our builds. Put on one zero, their energies agreed within 0.13 meV per atom in nine of ten, but about one magnetic run in fifty ended in another state."}, "notes": ["The hull is built from a list of measured and predicted phases of these elements, in the same method. Most of those were relaxed by a learned potential and then loosely by DFT, which in a few left the potential's cell as it was.", "The formation energy leaves out zero-point energy, which matters with so much hydrogen, and in our tests those of compounds rich in N–H bonds lay 0.06 to 0.19 eV per atom below their measured enthalpies.", "The cohesive energy is relative to free atoms, and not to free molecules.", "An organic compound can lie far above the hull and still keep, since its bonds change only over high barriers.", "The groups are judged by their atoms' distances, and leave out bonds to metals.", "A label such as C1 counts that element's sites, in the structure's order.", "The formation energy is relative to graphite, H₂ molecules, O₂ molecules, N₂ molecules, orthorhombic S₈ and Cl₂ molecules.", "Our list of phases has no other structure of this formula, so none was compared.", "In a crystal of molecules, the gap in r²SCAN+rVV10 was typically 35 to 45% narrower than by G₀W₀ in our tests."], "structure": {"cell": {"a": 6.377, "b": 9.701, "c": 13.395, "alpha": 79.4, "beta": 89.18, "gamma": 80.62}, "sites": [["C", "2i", 0.0364, 0.2245, 0.4168], ["C", "2i", 0.2291, 0.0449, 0.1004], ["C", "2i", 0.2644, 0.3938, 0.7881], ["C", "2i", 0.2708, 0.2481, 0.8128], ["C", "2i", 0.3562, 0.6739, 0.0271], ["C", "2i", 0.3871, 0.223, 0.5015], ["C", "2i", 0.3746, 0.1513, 0.3398], ["C", "2i", 0.3771, 0.0948, 0.1697], ["C", "2i", 0.4206, 0.4533, 0.7298], ["C", "2i", 0.4031, 0.7866, 0.2805], ["C", "2i", 0.4151, 0.6398, 0.3031], ["C", "2i", 0.4367, 0.1579, 0.778], ["C", "2i", 0.4433, 0.2335, 0.1085], ["H", "2i", 0.0333, 0.7088, 0.6534], ["H", "2i", 0.0159, 0.7229, 0.5202], ["H", "2i", 0.0218, 0.8771, 0.5716], ["H", "2i", 0.1024, 0.1327, 0.0718], ["H", "2i", 0.1069, 0.1575, 0.2528], ["H", "2i", 0.1486, 0.2037, 0.8587], ["H", "2i", 0.1555, 0.9586, 0.1424], ["H", "2i", 0.2449, 0.643, 0.9777], ["H", "2i", 0.2763, 0.2719, 0.5521], ["H", "2i", 0.2755, 0.7116, 0.0913], ["H", "2i", 0.273, 0.8546, 0.3088], ["H", "2i", 0.3184, 0.0097, 0.0373], ["H", "2i", 0.4175, 0.5671, 0.7135], ["H", "2i", 0.4671, 0.1207, 0.5425], ["H", "2i", 0.4808, 0.5844, 0.0533], ["H", "2i", 0.5059, 0.2908, 0.477], ["O", "2i", 0.1165, 0.0653, 0.68], ["O", "2i", 0.1779, 0.8355, 0.7953], ["O", "2i", 0.3883, 0.3491, 0.1302], ["O", "2i", 0.4443, 0.7929, 0.9717], ["N", "2i", 0.2673, 0.2046, 0.4144], ["N", "2i", 0.2666, 0.1256, 0.2605], ["N", "2i", 0.4147, 0.88, 0.649], ["N", "2i", 0.4285, 1.0094, 0.8034], ["S", "2i", 0.2672, 0.9465, 0.7293], ["Cl", "2i", 0.0575, 0.5024, 0.8343], ["Cl", "2i", 0.2181, 0.5701, 0.3774]], "relaxed_in": "r²SCAN+rVV10", "before_relaxation": {"source": "a measured one from the Crystallography Open Database", "space_group": "P-1", "cell": {"a": 6.423, "b": 9.787, "c": 13.931, "alpha": 81.36, "beta": 88.75, "gamma": 79.77}, "sites": [["C", "2i", 0.0353, 0.2558, 0.4059], ["C", "2i", 0.2412, 0.0501, 0.1065], ["C", "2i", 0.2597, 0.3819, 0.7943], ["C", "2i", 0.2659, 0.2382, 0.816], ["C", "2i", 0.3474, 0.6826, 0.0228], ["C", "2i", 0.3718, 0.2229, 0.4999], ["C", "2i", 0.3764, 0.1606, 0.3379], ["C", "2i", 0.3879, 0.104, 0.1713], ["C", "2i", 0.4133, 0.4375, 0.7377], ["C", "2i", 0.4153, 0.8014, 0.2792], ["C", "2i", 0.4254, 0.6568, 0.2978], ["C", "2i", 0.4278, 0.1473, 0.7788], ["C", "2i", 0.454, 0.2366, 0.111], ["H", "2i", 0.0083, 0.7001, 0.6601], ["H", "2i", 0.0091, 0.6771, 0.5488], ["H", "2i", 0.031, 0.8271, 0.576], ["H", "2i", 0.1271, 0.1268, 0.0814], ["H", "2i", 0.1353, 0.1541, 0.258], ["H", "2i", 0.1604, 0.2024, 0.856], ["H", "2i", 0.1807, 0.974, 0.1444], ["H", "2i", 0.2498, 0.6485, 0.9829], ["H", "2i", 0.2665, 0.2515, 0.5483], ["H", "2i", 0.2718, 0.7163, 0.079], ["H", "2i", 0.3049, 0.8633, 0.3052], ["H", "2i", 0.322, 0.0148, 0.0521], ["H", "2i", 0.409, 0.536, 0.7236], ["H", "2i", 0.4553, 0.1309, 0.5248], ["H", "2i", 0.4639, 0.606, 0.0453], ["H", "2i", 0.4657, 0.2922, 0.4868], ["O", "2i", 0.1106, 0.054, 0.6853], ["O", "2i", 0.1817, 0.8262, 0.7883], ["O", "2i", 0.3968, 0.3536, 0.1292], ["O", "2i", 0.4318, 0.7971, 0.9655], ["N", "2i", 0.264, 0.214, 0.4098], ["N", "2i", 0.2744, 0.1424, 0.2578], ["N", "2i", 0.4149, 0.8772, 0.6481], ["N", "2i", 0.4184, 0.9999, 0.802], ["S", "2i", 0.2649, 0.9381, 0.7286], ["Cl", "2i", 0.0542, 0.4924, 0.8419], ["Cl", "2i", 0.2309, 0.5908, 0.3694]]}}, "values": {"formation_energy_eV_per_atom": -0.253, "energy_above_hull_meV_per_atom": 304, "cohesive_energy_eV_per_atom": 4.6, "band_gap_eV": 3.91, "gap_is_direct": false, "least_direct_gap_eV": 3.93, "density_g_per_cm3": 1.63, "volume_Å3_per_atom": 10.04, "magnetic_order": "none", "covalent_groups_of_non_metals_per_formula_unit": {"C13H16Cl2N4O4S": 1}, "dimensions_of_bonding": 0, "is_polar": false, "nearest_neighbours_Å": {"H–N": 1.02, "C–H": 1.08, "C–O": 1.21, "C–N": 1.33, "C–C": 1.39, "O–S": 1.44, "C–Cl": 1.73}, "neighbours": {"C1 and C6": "3 H at 1.09 Å and 1 N at 1.45 to 1.46 Å", "C2": "3 H at 1.09 Å and 1 C at 1.53 Å", "C3 and C11": "2 C at 1.39 Å (122 to 123° apart) and 1 Cl at 1.73 to 1.74 Å", "C4, C9 and C10": "1 H at 1.08 Å and 2 C at 1.39 to 1.40 Å (C–C–C 117 to 120°)", "C5": "3 H at 1.09 Å and 1 O at 1.44 Å", "C7": "3 N (1 at 1.33, 1 at 1.34 and 1 at 1.36 Å)", "C8": "2 N at 1.45 and 1.47 Å and 2 C at 1.53 and 1.56 Å", "C12": "2 C at 1.39 and 1.40 Å and 1 N at 1.43 Å", "C13": "2 O at 1.21 and 1.32 Å (126° apart) and 1 C at 1.56 Å", "H1, H2, H3, H4, H6, H7, H8, H9, H10, H11, H12, H13, H14, H15 and H16": "1 C at 1.08 to 1.09 Å", "H5": "1 N at 1.02 Å, facing 1 O at 1.92 Å (N–H···O 158°)", "O1 and O2": "1 S at 1.44 to 1.45 Å", "O3": "1 C at 1.21 Å", "O4": "2 C at 1.32 and 1.44 Å (115° apart)", "N1": "3 C (1 at 1.34, 1 at 1.45 and 1 at 1.46 Å)", "N2": "1 H at 1.02 Å and 2 C at 1.36 and 1.45 Å (C–N–C 121°)", "N3": "1 C at 1.33 Å and 1 S at 1.58 Å (C–N–S 123°)", "N4": "2 C at 1.43 and 1.47 Å (121° apart) and 1 S at 1.70 Å", "S": "2 O at 1.44 and 1.45 Å and 2 N at 1.58 and 1.70 Å", "Cl1 and Cl2": "1 C at 1.73 to 1.74 Å"}, "lowest_mixture_of_other_formulas": [{"formula": "(NH4)2SO4", "space_group": "Pna2_1", "share_of_atoms": 0.375, "formation_energy_eV_per_atom": -0.92, "structure_is_from": "the Materials Project"}, {"formula": "C", "share_of_atoms": 0.325}, {"formula": "NH4Cl", "space_group": "P-43m", "share_of_atoms": 0.3, "formation_energy_eV_per_atom": -0.706, "structure_is_from": "the Materials Project"}], "energy_above_that_mixture_meV_per_atom": 304}, "measured": ["Measured at 123 K: a = 6.423 Å, b = 9.787 Å, c = 13.931 Å, α = 81.36°, β = 88.75° and γ = 79.77° (Duggan et al., Acta Crystallographica E, 2005; COD 2206558). The relaxed volume is 5.7% smaller. In the measured cell, the relaxed fractional coordinates put the farthest atom 0.56 Å from its measured place."], "notes_on_the_results": {"notes": ["DFT reaches this structure both by itself and after a learned potential has taken the relaxation's first steps. No distortion of lower symmetry was looked for, except any that an order of spins or orbitals brings, so the crystal may be unstable against one.", "Its volume ends 6% smaller than in the measured structure from which it began. The calculation leaves out thermal and zero-point expansion.", "The strongest bonds, judged by their lengths, form separate C₁₃H₁₆O₄N₄SCl₂ groups, and the shortest contact between those is H–O at 1.92 Å. Between atoms other than H it is O–N at 2.89 Å.", "No moments survive from a start with parallel spins.", "The band gap is indirect, from the zone-boundary point k = (0, 0.5, 0.5) to the zone-boundary point k = (0.5, 0.5, 0.5). The least direct gap lies at the zone-boundary point k = (0.5, 0.5, 0.5). Here k is in the reciprocal axes of the conventional cell."]}, "run_times": {"relaxation_and_ground_state": ["The learned potential PET-MAD, first guess at the structure, which DFT may not use (80 atoms): 70 s on 4 vCPUs (AMD EPYC).", "r²SCAN+rVV10 single point, 2 runs (80 atoms, 12 k-points, spin-polarised): 14 to 26 s each on 16 vCPUs (Intel Xeon).", "r²SCAN+rVV10 relaxation, 4 runs (80 atoms): from 27 s (18 k-points, 2 steps) to 47 s (64 k-points, 2 steps) on 16 vCPUs (Intel Xeon), summing to 2.7 min.", "r²SCAN+rVV10 single point with band energies, 2 runs (80 atoms, 18 k-points): 27 s (bands at 44 k-points) and 58 s (bands at 64 k-points) on 16 vCPUs (Intel Xeon).", "Together these used 81 vCPU-minutes."]}}